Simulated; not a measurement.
{"formula": "HfZrBi4", "space_group": "I422", "property": "Bader charges", "method": {"name": "r²SCAN+rVV10, with Bader's analysis of the density", "program": "our DFT code", "known_error": "In our tests on over 100 crystals, our DFT code's and VASP's mean charges of an element differed by 0.01 e in the median, and by about 0.3 e at most, in perchlorates, where our DFT code's match a calculation with all the electrons."}, "notes": ["A Bader charge is not an oxidation state: in a salt it's usually smaller, and in an alloy it also counts how the atoms share the space.", "Our own script averages the atoms' charges, and gives any maximum of the density on a bond between two like atoms of a non-metal or metalloid to those atoms.", "Electrons between the atoms, as in an electride, count as an atom's unless the density has a maximum there.", "The values leave out spin–orbit coupling."], "structure": {"cell": {"a": 7.096, "c": 6.217}, "sites": [["Hf", "2a", 0, 0, 0], ["Zr", "2b", 0, 0, 0.5], ["Bi", "8j", 0.152, 0.652, 0.25]], "relaxed_in": "r²SCAN+rVV10", "starting_structure": "a calculated one from the Open Quantum Materials Database"}, "values": {"mean_charges_e": {"Hf": 1.16, "Zr": 1.15, "Bi": -0.58}, "mean_basin_volumes_Å3": {"Hf": 17.2, "Zr": 16.8, "Bi": 30.6}}, "ground_state": {"method": "r²SCAN+rVV10", "program": "our DFT code", "energy_above_hull_meV_per_atom": 3, "magnetic_order": "none"}, "notes_on_the_results": {"notes": ["The remaining notes are on the crystal's structure and ground state.", "Spin–orbit coupling takes the ground state's density of states at the Fermi level from 0.23 to 0.41 per eV per atom."]}, "run_times": {"this_property": ["Our DFT code, r²SCAN+rVV10 single point with Bader charges (6 atoms, 576 k-points): 27 s on 4 vCPUs (AMD EPYC)."]}}